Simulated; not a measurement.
{"formula": "Ca3ScGa4", "space_group": "P4/mmm", "property": "electric field gradients and quadrupole couplings", "method": {"name": "r²SCAN", "program": "dft", "known_error": "In our tests on 74 crystals, 83 quadrupole couplings of various elements lay typically 10% from the measured ones, and within 25% four times in five, though small ones can be far off."}, "notes": ["The gradients are for atoms at rest. Vzz is the tensor's principal value of largest size. A coupling is the size of eQVzz/h, for the isotope's tabulated quadrupole moment Q (Stone, IAEA, INDC(NDS)-0833, 2021). A site's number counts its element's sites in the structure's order."], "caution": "Some of these results are doubtful; see the notes after them.", "structure": {"cell": {"a": 3.545, "c": 14.446}, "sites": [["Ca", "1a", 0, 0, 0], ["Ca", "2g", 0, 0, 0.2617], ["Sc", "1b", 0, 0, 0.5], ["Ga", "2h", 0.5, 0.5, 0.1313], ["Ga", "2h", 0.5, 0.5, 0.3981]], "relaxed_in": "r²SCAN", "starting_structure": "a calculated one from the Alexandria database"}, "values": {"sites": {"Ca1": {"Vzz_1e21_V_per_m2": -0.35, "asymmetry": 0.0, "isotope": "43Ca", "quadrupole_coupling_size_MHz": 0.348, "highest_NQR_line_MHz": 0.075}, "Ca2": {"Vzz_1e21_V_per_m2": -0.7, "asymmetry": 0.0, "isotope": "43Ca", "quadrupole_coupling_size_MHz": 0.689, "highest_NQR_line_MHz": 0.148}, "Sc": {"Vzz_1e21_V_per_m2": 2.41, "asymmetry": 0.0, "isotope": "45Sc", "quadrupole_coupling_size_MHz": 12.8, "highest_NQR_line_MHz": 2.74}, "Ga1": {"Vzz_1e21_V_per_m2": -1.72, "asymmetry": 0.0, "Vzz_axis": "along c", "isotope": "69Ga", "quadrupole_coupling_size_MHz": 7.11, "highest_NQR_line_MHz": 3.55}, "Ga2": {"Vzz_1e21_V_per_m2": 0.8, "asymmetry": 0.0, "Vzz_axis": "along c (towards a neighbouring Ga)", "isotope": "69Ga", "quadrupole_coupling_size_MHz": 3.3, "highest_NQR_line_MHz": 1.65}}}, "ground_state": {"method": "r²SCAN", "program": "dft", "energy_above_hull_meV_per_atom": 55, "magnetic_order": "none"}, "notes_on_the_results": {"notes": ["At Ga1, a coarser mesh of k-points changes the gradient by 7%.", "By Löwdin's projections, Ga1's p orbital along the axis of Vzz holds 0.82 electrons, and the two across it 0.75 each on average; Ga2's p orbital along the axis of Vzz holds 0.78 electrons, and the two across it 0.82 each on average. These counts move charge from anions to cations, so they compare only between sites with like neighbours, and to about 0.03 electron. In our tests an imbalance of under 0.2 electron followed the gradient poorly.", "At Ca1, Ca2 and Sc, a coarser mesh of k-points may change the gradient by up to a quarter, or by 0.04 × 10²¹ V/m² where it is small."]}, "run_times": {"this_property": ["r²SCAN single point with electric field gradients (8 atoms, 2,048 k-points): 10 s on 16 vCPUs (AMD EPYC).", "r²SCAN single point with electric field gradients (8 atoms, 972 k-points): 20 s on 4 vCPUs (AMD EPYC).", "r²SCAN single point (8 atoms, 484 k-points): 17 s on 4 vCPUs (AMD EPYC).", "Together these used 5.1 vCPU-minutes."]}}